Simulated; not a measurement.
{"formula": "C12H8FeN2", "space_group": "P2_1/m", "property": "effective masses", "method": {"name": "r²SCAN+rVV10 without spin–orbit coupling or phonons, as the bare bands' conductivity masses, averaged over each edge's carriers at 300 K", "program": "The DFT code and BoltzTraP2 26.3.1"}, "notes": ["A carrier's mass is the harmonic mean over directions.", "The distance to the next band is the least at one k-point, among the states within 0.1 eV of the edge.", "A density-of-states mass gives the effective density of states at 300 K, and can lie under the conductivity mass where a band isn't parabolic.", "Values are capped at 50 mₑ. A heavier mass is only rough, and the interpolation's noise can make it far too light.", "Coordinates of k are in the reciprocal axes of the conventional cell.", "The remaining notes are on the crystal's structure and ground state.", "In a crystal of molecules, the gap in r²SCAN+rVV10 was typically 35 to 45% narrower than by G₀W₀ in our tests."], "caution": "Some of these results are doubtful; see the notes after them.", "structure": {"cell": {"a": 6.424, "b": 11.262, "c": 6.733, "beta": 111.77}, "sites": [["N", "4f", 0.0551, 0.0511, 0.2562], ["H", "2e", 0.8653, 0.25, 0.96], ["H", "2e", 0.9394, 0.25, 0.4467], ["H", "4f", 0.1758, 0.1294, 0.7901], ["H", "4f", 0.3175, 0.5566, 0.611], ["H", "4f", 0.3947, 0.557, 0.1013], ["Fe", "2e", 0.5165, 0.25, 0.1125], ["C", "2e", 0.6852, 0.25, 0.9097], ["C", "2e", 0.7618, 0.25, 0.412], ["C", "4f", 0.2093, 0.112, 0.2863], ["C", "4f", 0.3195, 0.1866, 0.8189], ["C", "4f", 0.3743, 0.6472, 0.6209], ["C", "4f", 0.3984, 0.1853, 0.3278], ["C", "4f", 0.454, 0.6476, 0.1243]], "relaxed_in": "r²SCAN+rVV10", "starting_structure": "a measured one from the Crystallography Open Database"}, "values": {"electron_mass_mₑ": 3.3, "electron_masses_by_direction_mₑ": {"along c": 1.2, "along b": 12, "normal to the bc plane": "over 50"}, "electron_density_of_states_mass_mₑ": 7.6, "effective_density_of_conduction_states_at_300_K_per_cm3": 5.2e+20, "conduction_bottom_at": "zone-boundary point k = (0.5, 0, −0.5)", "distance_to_the_next_conduction_band_eV": 0.0, "hole_mass_mₑ": 35, "hole_masses_by_direction_mₑ": {"at 7° from the normal to the ab plane": 15, "at 7° from a": "over 50", "along b": "over 50"}, "hole_density_of_states_mass_mₑ": 21, "effective_density_of_valence_states_at_300_K_per_cm3": 2.4e+21, "valence_top_at": "zone-boundary point k = (0, 0, 0.5)", "distance_to_the_next_valence_band_eV": 0.0}, "ground_state": {"method": "r²SCAN+rVV10", "program": "dft", "energy_above_hull_meV_per_atom": 291, "magnetic_order": "none"}, "notes_on_the_results": {"notes": ["Electrons, whose edge lies at the zone-boundary point k = (0.5, 0, −0.5): 1.21 mₑ along c, 11.8 along b and 110 normal to the bc plane, with a harmonic mean of 3.25. Their density-of-states mass, with all bands and valleys, is 7.59 mₑ. At the edge's own wavevector, the next band lies 0.07 eV higher. Among the states within 0.1 eV of the edge, that vertical distance falls to zero.", "Holes, whose edge lies at the zone-boundary point k = (0, 0, 0.5): 15.2 mₑ at 7° from the normal to the ab plane, 71 at 7° from a and 160 along b, with a harmonic mean of 34.8. Their density-of-states mass, with all bands and valleys, is 21.0 mₑ. At the edge's own wavevector, the next band lies 0.02 eV lower. Among the states within 0.1 eV of the edge, that vertical distance falls to zero.", "HSE06 puts the valence top at zone-boundary point k = (0.5, 0, −0.5), so the holes' masses may differ from these."], "on_the_method": {"known_error": "We have no test on crystals of molecules or on bands as narrow as its electrons' and holes', whose masses depend strongly on the functional, and whose real carriers often hop as small polarons."}}, "run_times": {"this_property": ["r²SCAN+rVV10 single point with band energies, 6 runs (46 atoms, 18 k-points): from 5 s (bands at 1 k-point) to 39 s (bands at 320 k-points) on 16 vCPUs (Intel Xeon), summing to 2.4 min.", "BoltzTraP2, band interpolation and Boltzmann transport (46 atoms, 10 bands, 368 irreducible k-points): 4 s on 4 vCPUs (AMD EPYC).", "Together these used 38 vCPU-minutes."]}}